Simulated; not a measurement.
{"series": "Ru(tmm)* + O* → Ru* + CH2C(CH2)CH2O* (tmm is trimethylenemethane, C4H6), on the clean faces of conductors", "what_changes": "the face", "about": "These values are gathered from the members' own records, and the series may have further members that aren't given here. A pair of members is compared in the methods that have both. The methods disagree on it if two put it in opposite orders, each by more than any stated margin, and it's otherwise too close to tell if one is within that margin. Signs are counted likewise. A percentage is null where the mean size is within the margin. Agreement between methods doesn't show that they're right.", "quantities": [{"quantity": "the reaction's energy, in eV", "methods_and_checks": ["Plane-wave PAW DFT. rev-vdW-DF2 made the structures and vibrations, from starts that learned potentials proposed, and r²SCAN+rVV10, optB88-vdW and RPBE are single points on those structures. optB88-vdW is close kin to rev-vdW-DF2, so their agreement shows little, and RPBE has no dispersion, so it binds large fragments too weakly. A star marks what is adsorbed. Each fragment is alone in its cell on a clean face, where a film that grows is crowded and rough. Energies are electronic, with no zero-point energy unless they say so. Against 9 binding energies of H, O and small molecules on Ru, Rh and Ir, derived from measurements, the mean absolute error was 0.33 eV (29% of the mean size) in rev-vdW-DF2, 0.49 (43%) in r²SCAN+rVV10, 0.33 (29%) in optB88-vdW and 0.29 (25%) in RPBE. In rev-vdW-DF2, all of them were too strong. RPBE's error is mostly that of NH₃ and two alkanes, which it binds too weakly or not at all. In rev-vdW-DF2, 7 differences between them of over 0.2 eV (0.61 on average) were 25% off, and 100% had the right sign. So rev-vdW-DF2 missed our pass mark (0.2 eV and 25%, with differences under 50% off and 85% right in sign). Trends between faces are barely tested. No measured case had a halogen, a precursor or a large ligand, or was on Mo or a compound. In all 26 whole reactions that were checked against tabulated enthalpies (of metal halides, carbonyls and RuO₄), all four methods put the way from the gaseous precursor to the film too far uphill, by a mean 1.6 to 1.9 eV a molecule (47% to 57% of the mean size). Their spread doesn't show this error, and how it's shared among the steps is unknown."], "members": [{"member": "Ru(0001)", "rev-vdW-DF2": 0.88, "r²SCAN+rVV10": 1.03, "optB88-vdW": 0.86, "RPBE": 0.86}, {"member": "Ru(10-11)", "rev-vdW-DF2": 1.0, "r²SCAN+rVV10": 1.1, "optB88-vdW": 1.01, "RPBE": 1.15}, {"member": "Ru(10-15)", "rev-vdW-DF2": 1.14, "r²SCAN+rVV10": 1.21, "optB88-vdW": 1.14, "RPBE": 1.14}], "agreement": {"margin": 0.05, "all methods but RPBE": {"on_each_member's_sign": {"agree": 3, "disagree": 0}, "on_each_pair's_order": {"agree": 3, "disagree": 0}}, "all methods": {"on_each_member's_sign": {"agree": 3, "disagree": 0}, "on_each_pair's_order": {"agree": 2, "disagree": 0, "too_close_to_tell": 1}}, "r²SCAN+rVV10 against rev-vdW-DF2": {"on_each_member's_sign": {"agree": 3, "disagree": 0}, "on_each_pair's_order": {"agree": 3, "disagree": 0}, "mean_difference": 0.107, "mean_absolute_difference_as_percent_of_the_mean_size": 10.6, "mean_absolute_difference_in_changes_between_members_as_percent_of_their_mean_size": 30.8}, "optB88-vdW against rev-vdW-DF2": {"on_each_member's_sign": {"agree": 3, "disagree": 0}, "on_each_pair's_order": {"agree": 3, "disagree": 0}, "mean_difference": -0.00333, "mean_absolute_difference_as_percent_of_the_mean_size": 1.0, "mean_absolute_difference_in_changes_between_members_as_percent_of_their_mean_size": 11.5}, "RPBE against rev-vdW-DF2": {"on_each_member's_sign": {"agree": 3, "disagree": 0}, "on_each_pair's_order": {"agree": 2, "disagree": 0, "too_close_to_tell": 1}, "mean_difference": 0.0433, "mean_absolute_difference_as_percent_of_the_mean_size": 5.6, "mean_absolute_difference_in_changes_between_members_as_percent_of_their_mean_size": 65.4}}}, {"quantity": "the barrier, as the rise from the reactants to the highest of them, the top and the products, in eV", "methods_and_checks": ["Plane-wave PAW DFT. rev-vdW-DF2 made the structures and vibrations, from starts that learned potentials proposed, and r²SCAN+rVV10, optB88-vdW and RPBE are single points on those structures. optB88-vdW is close kin to rev-vdW-DF2, so their agreement shows little, and RPBE has no dispersion, so it binds large fragments too weakly. A star marks what is adsorbed. Each fragment is alone in its cell on a clean face, where a film that grows is crowded and rough. Energies are electronic, with no zero-point energy unless they say so. Against 15 barriers of small molecules on Ru, Rh, Ir and NiAl, derived from measurements (three are those of functionals that match molecular beams, one of them RPBE), the mean absolute error was 0.41 eV (46% of the mean size) in rev-vdW-DF2, 0.50 (55%) in r²SCAN+rVV10, 0.35 (39%) in optB88-vdW and 0.16 (18%) in RPBE. On average rev-vdW-DF2 put the 7 from the gas 0.56 eV (77%) too low, the 5 splittings on the surface 0.29 eV (31%) too low and the 3 recombinations 0.28 eV (22%) too high. In rev-vdW-DF2, 29 differences between them of over 0.2 eV (0.87 on average) were 58% off, and 86% had the right sign. So rev-vdW-DF2 missed our pass mark (0.2 eV and 25%, with differences under 50% off and 85% right in sign). RPBE met it. Trends between faces are barely tested. No measured case had a halogen, a precursor or a large ligand, or was on Mo or a silicide. In all 26 whole reactions that were checked against tabulated enthalpies (of metal halides, carbonyls and RuO₄), all four methods put the way from the gaseous precursor to the film too far uphill, by a mean 1.6 to 1.9 eV a molecule (47% to 57% of the mean size). Their spread doesn't show this error, and how it's shared among the steps is unknown."], "members": [{"member": "Ru(0001)", "rev-vdW-DF2": 2.09, "r²SCAN+rVV10": 2.4, "optB88-vdW": 1.92, "RPBE": 1.88}, {"member": "Ru(10-11)", "r²SCAN+rVV10": 2.42, "optB88-vdW": 2.05}, {"member": "Ru(10-15)", "note": "On the lowest proposed path DFT couldn't converge this step's saddle, so the barrier is only an estimate, which may be too high or too low.", "rev-vdW-DF2": 2.25, "r²SCAN+rVV10": 2.45, "optB88-vdW": 2.26, "RPBE": 2.48}]}]}